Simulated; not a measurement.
{"formula": "BiCu2O4", "space_group": "I4_1/a", "property": "electronic permittivity and Born charges", "method": {"name": "HSE06 perturbation theory, with the ions held, on the structure from r²SCAN, in its magnetic order and averaged over that order's domains", "program": "dft", "known_error": "In our tests of HSE06 on 15 magnetic insulators, beside four in which it gave no value or didn't finish, the electronic permittivity was typically 6% from the measured one, and no crystal's mean error was much over 10%, except in two compounds of Eu, whose values were 20 and 51% too high."}, "notes": ["The indices and the reflectance, at normal incidence, hold well below the gap and above the vibrations, and the polarisability is by Clausius and Mossotti's relation. A single permittivity is a mean over directions, and the single index and the reflectance follow from the mean electronic permittivity. The principal indices are listed lowest first, and the birefringence is their spread.", "Tensors have x along a and y in the plane of a and b, and a Born tensor is that of the atom at its site's listed position, with a row for each direction of the field.", "The structure's stability wasn't tested in HSE06.", "The remaining notes are on the crystal's structure and ground state.", "The ground state's two gaps alone don't show whether spin–orbit coupling has inverted the bands.", "r²SCAN can choose the wrong magnetic order, or give one to a crystal that really has none."], "caution": "Some of these results are doubtful; see the notes after them.", "structure": {"origin_choice": 2, "cell": {"a": 5.782, "c": 9.705}, "sites": [["Bi", "4a", 0, 0.25, 0.125], ["Cu", "8d", 0, 0, 0.5], ["O", "16f", 0.1434, 0.0293, 0.3254]], "relaxed_in": "r²SCAN", "starting_structure": "a calculated one, made by putting other elements into a structure from the Materials Project or the Crystallography Open Database and relaxing it with the learned potential PET-OMat"}, "values": {"electronic_permittivity": 7.69, "refractive_index": 2.77, "principal_refractive_indices": [2.63, 2.63, 3.039], "birefringence": 0.409, "reflectance_below_the_gap": 0.221, "electronic_polarisability_Å3_per_formula_unit": 13.4, "electronic_permittivity_tensor": [[6.92, 0, 0], [0, 6.92, 0], [0, 0, 9.23]], "born_charges_e": [{"site": "Bi", "mean": 5.32, "tensor": [[5.32, -0.15, 0], [0.15, 5.32, 0], [0, 0, 5.32]]}, {"site": "Cu", "mean": 1.83, "tensor": [[2.5, 0.56, -0.28], [0.43, 0.91, 0.09], [-0.22, 0.33, 2.07]]}, {"site": "O", "mean": -2.24, "tensor": [[-2.05, -0.25, 0.03], [-0.26, -2.32, 0.02], [-0.01, 0.02, -2.36]]}]}, "ground_state": {"method": "r²SCAN", "program": "dft", "energy_above_hull_meV_per_atom": 0, "magnetic_order": "antiferromagnetic"}, "notes_on_the_results": {"notes": ["Where the gap without exact exchange is narrow or closed, as it is here, HSE06's electronic permittivity can be far off. In our test on PbS, as HSE06 relaxed it, it was 24% too low.", "Spin–orbit coupling may invert the bands, and these values, which leave it out, could then be far off.", "The remaining notes are on the crystal's structure and ground state.", "In its magnetic order, a distortion strains the crystal by up to 1.6% and shifts atoms by up to 0.05 Å, which is averaged out in the structure that is given.", "Without a U, the gap in r²SCAN of a compound with moments on an open d shell can be several times too narrow."]}, "run_times": {"this_property": ["HSE06 single point (14 atoms, 60 k-points, spin-polarised): 3.9 min on 16 vCPUs (AMD EPYC).", "HSE06 DFPT permittivity and Born charges with their ground state (14 atoms, 60 k-points, spin-polarised): 24 min on 16 vCPUs (AMD EPYC).", "Together these used 7.3 vCPU-hours."]}}